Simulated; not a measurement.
{"formula": "AgCu2PS4", "space_group": "I-42m", "property": "point defect", "of": {"defect": "S vacancy"}, "method": {"name": "HSE06 supercell at one k-point, with the atoms held where r²SCAN left them after a search in PBEsol, and corrected for its size", "program": "VASP 6.6.1, with our DFT code for the band gap and the permittivities, and pydefect 0.10.1 for the correction", "known_error": "Seven anion vacancies' levels were 0.5 eV from measured ones on average."}, "notes": ["Charges from +2 to −2 were calculated, in a supercell of 48 atoms whose images lie 10.0 Å apart. There, at one mean-value k-point, away from Γ, VASP relaxed 14 defect structures with PBEsol, and then, with r²SCAN, the best at each charge that the defect held. A relaxation stops, often at its first step in the second functional, once it is predicted to gain under 4 meV more in the first or 8 meV in the second, and that gain is counted. One that runs out of steps may have up to 50 meV left. The size correction (after Kumagai and Oba) uses a static permittivity of 9.8 to 10.0 by axis.", "The remaining notes are on the crystal's structure and ground state.", "r²SCAN puts Cu's and Ag's filled d levels too high, so such a compound's gap is typically 0.6 to 1.1 eV too narrow, and can close."], "caution": "Some of these results are doubtful; see the notes after them.", "values": {"host_band_gap_eV": 2.53, "stable_charges": [0, -2], "transition_levels": [{"charges": "0/-2", "above_valence_band_eV": 2.02, "below_conduction_band_eV": 0.51}]}, "structure": {"cell": {"a": 5.503, "c": 9.73}, "sites": [["Ag", "2a", 0, 0, 0], ["Cu", "4d", 0, 0.5, 0.25], ["P", "2b", 0, 0, 0.5], ["S", "8i", 0.2139, 0.2139, 0.3722]], "relaxed_in": "r²SCAN", "starting_structure": "a calculated one from the Alexandria database"}, "ground_state": {"method": "r²SCAN", "program": "our DFT code", "energy_above_hull_meV_per_atom": 0, "magnetic_order": "none"}, "notes_on_the_results": {"notes": ["VASP then ran HSE06 on three of the defect's structures and on the perfect cell, with the atoms held. Those are the states that were stable in r²SCAN or might become so, and the hybrid hasn't tested any other charge. The valence-band top is the perfect cell's highest level, moved by r²SCAN's step from its k-point to the true top, and the gap of 2.5 eV is HSE06's by our DFT code.", "As the Fermi level rises through the gap, the defect's charge goes from 0 to −2. (0/−2) lies 2.02 eV above the valence-band top and 0.51 eV below the conduction-band bottom. It takes more than one electron at once (negative U), and there the charge −1 lies 0.22 eV higher. No positive state was found to be stable in the gap.", "Counting from the valence-band top, the study from r²SCAN's energies, in the same gap, has (0/−2) at 2.04 eV.", "At a charge of 0, one Ag atom nearby moves 2.5 Å, into the empty site, and then has 1 P at 2.49 Å, 2 Cu at 2.71 to 2.74 Å and 1 S at 3.02 Å. At a charge of −2, one Ag atom nearby moves 2.7 Å, into the empty site, and then has 1 P at 2.46 Å, 1 S at 2.53 Å and 2 Cu at 2.67 to 2.77 Å.", "At a charge of 0 and −2 it has in effect become Ag on S's site beside a vacancy of Ag. No barrier to that change was calculated, so a plain vacancy may persist, with other levels. Only the nearest neighbours are listed, so longer bonds may be left out.", "HSE06 often makes so wide a gap too narrow, by a few tenths of an eV or, in the widest, by over 2 eV, so levels may lie further from one edge or both than is given, and one just inside the true gap may be missed.", "Another form of this crystal is 2 meV per atom lower, so this one may be unstable to a distortion that this supercell can't hold."]}, "run_times": {"this_property": ["Our DFT code, r²SCAN single point (8 atoms, 75 k-points): 4 s on 4 vCPUs (AMD EPYC).", "Our DFT code, HSE06 single point with band energies (8 atoms, 75 k-points, bands at 3 k-points): 39 s on 16 vCPUs (AMD EPYC).", "Our DFT code, r²SCAN single point with band energies (8 atoms, 147 k-points, bands at 4 k-points): 10 s on 4 vCPUs (AMD EPYC).", "Our DFT code, r²SCAN DFPT Γ-point phonons, permittivity and Born charges with their ground state (8 atoms, 5×5×5 k-mesh, further k-points of its own for the field's response): 34 s on 16 vCPUs (AMD EPYC).", "pydefect, finite-size charge corrections, 14 runs: 2 to 3 s each on 4 vCPUs (AMD EPYC), summing to 30 s.", "Its runs, timed or not, include those on the perfect crystal, and the semilocal search for the defect's structures."]}}